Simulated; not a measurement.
{"formula": "Cu2CdGeS4", "space_group": "Pmn2_1", "property": "electronic permittivity and Born charges", "method": {"name": "HSE06 perturbation theory, with the ions held, on the structure from r²SCAN", "program": "dft", "known_error": "In our tests of HSE06 on 19 crystals without moments, the electronic permittivity was typically 2% from the measured one, and at worst 35% too low."}, "notes": ["The structure's stability wasn't tested in HSE06.", "The remaining notes are on the crystal's structure and ground state.", "r²SCAN puts Cu's and Ag's filled d levels too high, so such a compound's gap is typically 0.6 to 1.1 eV too narrow, and can close."], "caution": "Some of these results are doubtful; see the notes after them.", "values": {"electronic_permittivity": null, "refractive_index": null, "principal_refractive_indices": null, "birefringence": null, "reflectance_below_the_gap": null, "electronic_polarisability_Å3_per_formula_unit": null, "electronic_permittivity_tensor": null, "born_charges_e": null}, "structure": {"cell": {"a": 7.698, "b": 6.536, "c": 6.294}, "sites": [["Cu", "4b", 0.2492, 0.172, 0], ["Cd", "2a", 0, 0.3423, 0.4983], ["Ge", "2a", 0, 0.6776, 0.9958], ["S", "2a", 0, 0.3451, 0.9027], ["S", "2a", 0, 0.7047, 0.3523], ["S", "4b", 0.2304, 0.8449, 0.8629]], "relaxed_in": "r²SCAN", "starting_structure": "a measured one from the Crystallography Open Database"}, "ground_state": {"method": "r²SCAN", "program": "dft", "energy_above_hull_meV_per_atom": 0, "magnetic_order": "none"}, "notes_on_the_results": {"notes": ["The numbers that follow are only as calculated, and are too unsure to count as results. The response to a field didn't converge with the k-points of our usual mesh, and no finer one was run.", "Electronic permittivity ε∞, with the ions held: 6.24 along a, 6.50 along b and 6.58 along c, with a mean of 6.44. Well below the gap and above the vibrations, the mean gives a refractive index of 2.538, and the birefringence is 0.067.", "Born charges in e, as means over directions: Cu +0.74, Cd +2.28 (principal values +2.02, +2.37 and +2.44), Ge +2.82, S1 −1.68 (principal values −2.44, −1.59 and −1.01), S2 −1.62 (principal values −2.36, −1.49 and −1.01), S3 −1.64 (principal values −2.32, −1.46 and −1.14).", "Where the gap without exact exchange is narrow or closed, as it is here, HSE06's electronic permittivity can be far off."]}, "run_times": {"this_property": ["HSE06 single point (16 atoms, 36 k-points): 87 s on 16 vCPUs (AMD EPYC).", "HSE06 DFPT permittivity and Born charges with their ground state (16 atoms, 36 k-points): 24 min on 16 vCPUs (AMD EPYC).", "Together these used 6.8 vCPU-hours."]}}